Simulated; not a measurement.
{"formula": "AgCuF3", "space_group": "P4/mmm", "property": "magnetic ordering temperature, exchange couplings and magnons", "method": {"name": "r²SCAN+U (U = 3 eV on Cu) fit to collinear orders' energies, with a classical Monte Carlo", "program": "The DFT code and UppASD 6.0.2", "known_error": "Our tests had too few crystals with such spins to give its error."}, "notes": ["These values belong to the calculated collinear order, which may well not be the real one, and another order would have others.", "The couplings are from the energies of collinear orders, with the relaxed crystal held. 15 runs were made, in cells of up to 20 atoms. The k-meshes have 36 to 72 points.", "The Curie–Weiss temperature is much rougher than an ordering temperature, and can have the wrong sign where couplings compete.", "With the same couplings, quantum spins S would have mean-field and Curie–Weiss temperatures (S + 1)/S times as large as these classical ones.", "With a U the couplings and magnons may still be too strong. Classical spins order too low, which can hide that in the temperature.", "The remaining notes are on the crystal's structure and ground state.", "In our tests on five chlorides and bromides, the gap in r²SCAN with a U was up to 1.5 eV too narrow. We have tested no fluoride, whose gap may be several eV too narrow.", "r²SCAN+U can choose the wrong magnetic order, or give one to a crystal that really has none.", "Where Cu is beyond divalent, the gap and the moments can be false: r²SCAN with a U gave both to LaCuO₃, whose films are paramagnetic metals (Wang et al., arXiv:2504.07369, 2025).", "With a U, an order of the d orbitals can distort a crystal far more than it really does."], "caution": "Some of these results are doubtful; see the notes after them.", "structure": {"cell": {"a": 3.808, "c": 4.326}, "sites": [["Ag", "1a", 0, 0, 0], ["Cu", "1d", 0.5, 0.5, 0.5], ["F", "1c", 0.5, 0.5, 0], ["F", "2e", 0, 0.5, 0.5]], "relaxed_in": "r²SCAN+U (U = 3 eV on Cu)", "starting_structure": "a calculated one from the Alexandria database"}, "values": {"neel_temperature_K": null}, "ground_state": {"method": "r²SCAN+U", "program": "dft", "energy_above_hull_meV_per_atom": 55, "magnetic_order": "antiferromagnetic", "kind_of_order_is_decided_in_this_method": false}, "notes_on_the_results": {"notes": ["Without a U, this fit gave KCuF₃ five times its measured temperature, so with spins on Cu none of the figures below is given as a value.", "They are fitted to E = −Σ J e·e over pairs of unit vectors, so a positive J favours parallel spins. There are 6 couplings, out to 7.6 Å, which take in those of longer bonds. Of the couplings, 4 are too small to tell from none, and taken as none. The fit misses the energies by 0.71 meV per spin, where those energies span 68 meV per spin. So large a misfit could hide weak couplings that matter, so the results are rough. The spins are Cu 1.0 μB, by the orders' net moments.", "The chief couplings in meV, each with the first atom's number of such neighbours and how their spins lie: Cu–Cu −16.9 (4 at 3.81 Å, opposed), −1.1 (4 at 5.39 Å, parallel).", "All of one atom's couplings add up to: Cu +63.2 meV. In such a sum each counts as positive where it favours this order. In the model, parallel spins lie 67 meV per spin above this order, with the structure held.", "In the model this order is stable against every small turn, so no spiral, canting or other order lies lower.", "In a classical Monte Carlo (UppASD) it orders at 96 K, against 244 K in mean field. In one direction its order has next to no stiffness, since its layers or chains are hardly coupled or since couplings cancel, and a lone layer or chain of such spins never quite orders. So the Monte Carlo's figure is only an estimate: the temperature at which the order spreads across the finite sample that was simulated, or across one of its layers. Whether and where the real crystal orders would depend on its anisotropy and on quantum fluctuations, which are left out. The Curie–Weiss temperature is −278 K for these classical spins.", "Magnons, by UppASD's linear spin-wave theory without anisotropy: their band is 126 meV wide, and long waves travel at 52 km/s in the fastest direction. The long waves' speed in the slowest direction couldn't be settled.", "The remaining notes are on the crystal's structure and ground state.", "The crystal's relaxation began in space group Pm-3m with 5 atoms in the primitive cell, and didn't keep that symmetry.", "Another structure of this formula, one from the Materials Project in space group P-1, lies 55 meV per atom below the crystal.", "In rougher runs, whose k-points may differ, another magnetic order lies only 2.0 meV per Cu above the one that is given, and has a gap in r²SCAN+U that is about 0.4 eV narrower.", "The magnetic order is in doubt, since the runs that ranked the orders may have filled the orbitals differently."]}, "run_times": {"this_property": ["r²SCAN+U single point, 15 runs (spin-polarised): from 16 s (10 atoms, 72 k-points) to 1.8 min (20 atoms, 45 k-points) on 4 vCPUs (Intel Xeon), summing to 14 min.", "UppASD, classical Heisenberg Monte Carlo temperature scan with the model's ground state and spin waves (2 spins and 8 couplings per cell, supercells of some thousands of spins): 25 s on 16 vCPUs (AMD EPYC).", "Together these used 62 vCPU-minutes."]}}